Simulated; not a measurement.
{"formula": "CrF4", "space_group": "P4_2/mnm", "property": "quasiparticle band gap", "method": {"name": "G₀W₀ from r²SCAN, without phonons or spin–orbit coupling, but for the values that name the coupling", "program": "VASP 6.6.1", "known_error": "In our tests on 16 magnetic insulators of 3d metals, G₀W₀ from r²SCAN missed the measured gap, mostly an optical one, by 0.35 eV on average and by 1.1 at worst, and was usually too narrow."}, "notes": ["The d orbitals of Cr are filled as in the ground state, but neither r²SCAN nor G₀W₀ has a U.", "Whether the gap is direct is judged in the zone of the magnetic cell, which is twice as large as the crystal's primitive cell and folds its bands.", "Excitations within a partly filled d shell can absorb light far below this gap.", "VASP gives the quasiparticle levels, in the ground state's magnetic order, and our own scripts extrapolate them in k-points and basis and interpolate them between k-points.", "The remaining notes are on the crystal's structure and ground state.", "A real form can lie above another if it is made at high pressure or temperature. DFT can also misrank two forms, as r²SCAN puts rutile above anatase, and hcp Co above bcc.", "r²SCAN+U+rVV10 can choose the wrong magnetic order, or give one to a crystal that really has none."], "caution": "Some of these results are doubtful; see the notes after them.", "values": {"band_gap_eV": 3.86, "gap_type": "direct, or nearly so", "least_direct_gap_eV": 3.86, "numerical_error_eV": 0.22, "band_gap_with_spin_orbit_eV": 3.85, "band_gap_in_r²SCAN_eV": 1.18, "quasiparticle_weight_at_valence_top": 0.72, "quasiparticle_weight_at_conduction_bottom": 0.71}, "structure": {"cell": {"a": 7.936, "c": 3.78}, "sites": [["Cr", "4f", 0.1388, 0.1388, 0], ["F", "4g", 0.1029, 0.8971, 0], ["F", "4g", 0.3695, 0.6305, 0], ["F", "8i", 0.1122, 0.3511, 0]], "relaxed_in": "r²SCAN+U+rVV10 (U = 1 eV on Cr)", "starting_structure": "a calculated one from the Materials Project"}, "ground_state": {"method": "r²SCAN+U+rVV10", "program": "our DFT code", "energy_above_hull_meV_per_atom": 10, "band_gap_eV": 1.5, "magnetic_order": "antiferromagnetic"}, "notes_on_the_results": {"notes": ["Other k-points, in another valley or along a flat band, lie so near an edge in energy that whether the gap is direct is too close to tell.", "By their charge within the atoms' spheres, the states at the top are 63% Cr d and 30% F p, and those at the bottom 71% Cr d and 22% F p. In these runs r²SCAN's own gap is 1.18 eV. The electrons' permittivity ε∞, in the RPA on r²SCAN's orbitals, is 2.7 on the finest mesh. The quasiparticles' weights Z are 0.72 at the top and 0.71 at the bottom.", "Convergence: meshes of 2 and 8 k-points, with the screening and the empty bands cut off at 100 eV, put the two edge states 4.24 eV apart. Extrapolating the mesh changes that by 0.00 eV, and extrapolating the basis by −0.38 eV. These steps are numerical, and only their sum is G₀W₀'s gap. The basis's effect was found on a coarse mesh, in the chemical cell with parallel spins, with cutoffs of up to 350 eV, and carried to these states by a fit on their orbitals. The gap's numerical error is about ±0.22 eV, mostly from the basis.", "With spin–orbit coupling and the spins along c, the gap is 3.85 eV. The shifts are those of like states in PBEsol+U, at the edges' k-points and others near them in energy. They are found in a fixed potential, so any reordering of the d orbitals is left out. Self-consistent r²SCAN+U was tried first, but didn't finish, or didn't reach this state or find its like levels.", "The remaining notes are on the crystal's structure and ground state.", "The crystal lies 10 meV per atom above another structure of this formula, a measured one (COD 1535142) in space group C2/c."]}, "run_times": {"this_property": ["VASP, G₀W₀@r²SCAN quasiparticle energies with ground states in r²SCAN+U and r²SCAN, 2 runs (2 k-points, 100 eV screening cutoff, spin-polarised): 4.8 min (20 atoms, 624 bands) and 20 min (40 atoms, 1,248 bands) on 16 vCPUs.", "VASP, G₀W₀@r²SCAN quasiparticle energies with ground states in r²SCAN+U and r²SCAN, 3 runs (spin-polarised): from 47 min (20 atoms, 2 k-points, 2,336 bands, 260 eV screening cutoff) to 2.3 h (20 atoms, 2 k-points, 3,616 bands, 350 eV screening cutoff) on 32 vCPUs (AMD EPYC), summing to 5.2 h.", "VASP, r²SCAN+U band energies with and without spin–orbit coupling, including ground states in r²SCAN+U and r²SCAN, with its SCF unconverged (40 atoms, 1 k-point, spin-polarised): 2.3 h on 16 vCPUs (Intel Xeon).", "VASP, PBEsol+U band energies with and without spin–orbit coupling, including ground states in r²SCAN+U, r²SCAN and PBEsol+U (40 atoms, 1 k-point, spin-polarised): 18 min on 16 vCPUs (Intel Xeon).", "Together these used 215 vCPU-hours."]}}